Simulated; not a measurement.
{"formula": "ZrAsO4", "space_group": "Cm", "property": "spin–orbit splittings at the band edges", "method": {"name": "r²SCAN with spin–orbit coupling", "program": "dft", "known_error": "In our tests on 11 semiconductors with no atom heavier than tellurium, r²SCAN's split-off energies were typically 5% under the measured ones (in Carrier and Wei, arXiv:cond-mat/0403409), while its gaps are usually too narrow, and its spin splittings have had only one test against measurement (Sakano et al., arXiv:1205.3005)."}, "notes": ["The bands, and so the gap, were made self-consistent with spin–orbit coupling, with no atom moved.", "Coordinates of k are in the reciprocal axes of the conventional cell.", "The remaining notes are on the crystal's structure and ground state.", "The gap in r²SCAN is typically 20 to 30% too narrow, by our tests."], "structure": {"cell": {"a": 8.721, "b": 6.669, "c": 6.525, "beta": 109.68}, "sites": [["Zr", "2a", 0, 0, 0], ["Zr", "2a", 0.4659, 0, 0.1937], ["As", "2a", 0.5447, 0, 0.7677], ["As", "2a", 0.9133, 0, 0.4271], ["O", "2a", 0.0278, 0, 0.689], ["O", "2a", 0.238, 0, 0.1572], ["O", "2a", 0.7157, 0, 0.3925], ["O", "2a", 0.7508, 0, 0.8863], ["O", "4b", 0.4712, 0.3129, 0.2909], ["O", "4b", 0.4924, 0.1815, 0.9395]], "relaxed_in": "r²SCAN", "starting_structure": "a calculated one from the Open Quantum Materials Database"}, "values": {"r²SCAN_gap_without_the_coupling_eV": 4.39, "r²SCAN_gap_with_the_coupling_eV": 4.38, "valence_top_at": "near k = (0.01, 0.38, 0.49)", "conduction_bottom_at": "near k = (0.66, 0, −0.2)", "valence_spin_splitting_meV": 2, "conduction_spin_splitting_meV": 6}, "ground_state": {"method": "r²SCAN", "program": "dft", "energy_above_hull_meV_per_atom": 45, "magnetic_order": "none"}, "notes_on_the_results": {"notes": ["Without the coupling, neither edge is a threefold level that lies clear of the other bands, so no split-off energy is given.", "Spins at the valence edge: the band's two branches lie 2.1 meV apart. The edge is a valley away from the k-points at which time reversal makes them meet, so it has no linear coefficient.", "Spins at the conduction edge: the band's two branches lie 6.3 meV apart. The edge is a valley away from the k-points at which time reversal makes them meet, so it has no linear coefficient. Of such points the band comes nearest to the edge at the zone-boundary point k = (1, 0, 0), 62 meV higher, near which its branches part by 2αk, with α of 0.08 eV Å along [0 1 0], 0.05 along [1 0 0], and next to nothing at right angles to both."]}, "run_times": {"this_property": ["r²SCAN+SOC single point with band energies (12 atoms, 48 k-points, with a search for the band edges over many further k-points): 35 s on 16 vCPUs (AMD EPYC)."]}}